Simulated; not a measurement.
{"formula": "Sr2Ti2O5", "space_group": "Cmmm", "property": "Bader charges", "method": {"name": "r²SCAN+U (U = 1.4 eV on Ti), with Bader's analysis of the density", "program": "our DFT code", "known_error": "In our tests on over 100 crystals, our DFT code's and VASP's mean charges of an element differed by 0.01 e in the median, and by about 0.3 e at most, in perchlorates, where our DFT code's match a calculation with all the electrons."}, "notes": ["Sites are numbered by element in the order of the structure's list, and are given only where an element's atoms differ by 0.05 e or more.", "A Bader charge is not an oxidation state: in a salt it's usually smaller, and in an alloy it also counts how the atoms share the space.", "Our own script averages the atoms' charges, and gives any maximum of the density on a bond between two like atoms of a non-metal or metalloid to those atoms.", "Electrons between the atoms, as in an electride, count as an atom's unless the density has a maximum there.", "The remaining notes are on the crystal's structure and ground state.", "r²SCAN+U can choose the wrong magnetic order, or give one to a crystal that really has none.", "A U can give moments to a compound with one d electron that really has none, as it does the metal SrVO₃, and VO₂, whose ions really pair."], "caution": "The crystal's structure or ground state is in some doubt; see the notes after the results.", "values": {"mean_charges_e": {"Sr": 1.57, "Ti": 1.91, "O": -1.39}, "charges_of_unlike_sites_e": {"O1": -1.36, "O2": -1.41, "O3": -1.39}, "mean_basin_volumes_Å3": {"Sr": 16.0, "Ti": 10.3, "O": 13.3}}, "structure": {"cell": {"a": 7.685, "b": 8.054, "c": 3.85}, "sites": [["Sr", "4i", 0, 0.2579, 0], ["Ti", "4h", 0.2467, 0, 0.5], ["O", "2c", 0.5, 0, 0.5], ["O", "4f", 0.25, 0.25, 0.5], ["O", "4g", 0.2077, 0, 0]], "relaxed_in": "r²SCAN+U (U = 1.4 eV on Ti)", "starting_structure": "a calculated one from the Materials Project"}, "ground_state": {"method": "r²SCAN+U", "program": "our DFT code", "energy_above_hull_meV_per_atom": 79, "magnetic_order": "antiferromagnetic"}, "notes_on_the_results": {"notes": ["The remaining notes are on the crystal's structure and ground state.", "Another structure of this formula, one from the Materials Project in space group Cm, lies 16 meV per atom below the crystal.", "The lowest calculated mixture of competing phases rests on the fitted energy of Ti, with which that metal's compounds are usually off by 0.1 eV for each of its atoms, and seldom by over 0.3. Alloys and other metal-rich compounds of Ti are left out in r²SCAN+U, and one of them might lower the mixture.", "The crystal comes out as a metal with its U, which suits insulators: a U favours moments, and an order of charges or orbitals that would open a gap can be missed."]}, "run_times": {"this_property": ["Our DFT code, r²SCAN+U single point with Bader charges (18 atoms, 400 k-points, spin-polarised): 29 s on 16 vCPUs (AMD EPYC)."]}}